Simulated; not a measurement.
{"film": "amorphous HfO₂", "guest": "Mg", "method": "Plane-wave PAW DFT in our DFT code, at Γ, in fixed periodic cells with one added atom of the guest. Many starts were proposed by a learned potential, and r²SCAN found every structure here, with a cutoff of 330 eV, coarse grids and a held total spin. Energies are single points at those structures, with a free spin and the program's search for lower electronic states, in r²SCAN, r²SCAN+rVV10 and PBEsol at 570 eV, and in HSE06 and DD-PBE0 at 510 eV. (The cutoffs are smooth, and the program's warnings quote their upper ends, 10% higher.) Another method may prefer another site, spin or path than r²SCAN's. DD-PBE0 is PBE0 with 1/ε∞ of exact exchange, here 0.23. A full shell with a wide gap was tested for a magnetic state only in r²SCAN. There is no spin–orbit coupling, and no thermal or zero-point term. A cell's highest filled and lowest empty Kohn–Sham levels are given where they lie at the guest, shifted for its images, which can put them outside the gap.", "cells": "The film is modelled by 6 periodic cells, with no surface, which were chosen from 12 for a low energy and a wide gap. First the learned potential PET-MAD-S 1.6 quenched them from the melt at a median rate of about 70 K/ps, with springs to keep hot anions from pairing. r²SCAN, in an earlier build of our DFT code, then aged each by keeping whichever of over 100 local disturbances lowered it, and r²SCAN+rVV10 relaxed it to zero stress. This record uses 4 of them.", "check_against_measurements": "We found no measured energy of solution or charge level to check these against. Ten ions' bonds in silica, two silicate glasses and As₂Se₃ were a mean of 3.7% from those in X-ray absorption, and mostly too long, which missed our mark of 3%. The measured ions have compensating charges nearby, which these lack, and six are in a glass of another composition.", "known_errors": "Cells scatter by a median 0.14 eV, and in 10 trials another seed's first search moved the stablest energy by a mean of 0.15 eV (each about 6% of a typical one), and at worst by 0.65 eV. In cells four times as large, 9 energies at charge +1 moved by a mean of 0.02 eV (about 1%), 16 at +2 by 0.10 eV (2%), and 10 at higher charges by 0.25 eV (5%), and at worst by 0.53 eV. About a tenth of charged sites have a potential that is centred away from the guest, and can be further off. VASP's r²SCAN, at the same structures, differed from 21 energies of solution by a mean of 0.04 eV (1.5%). A search twice as hard found a site over 0.1 eV lower for 16 of 81 charges, and ended that much higher for 3. Real films have rarer and deeper sites, and other defects, than a few small cells do, and their density may differ.", "film_alone": {"atoms_in_a_cell": {"Hf": 36, "O": 72}, "density_g_per_cm3": 9.71, "r²SCAN_permittivity_at_Γ_as_a_median_of_three_cells": {"static": 19.0, "optical": 4.43}, "gap_at_Γ_eV": {"r²SCAN": 4.46, "r²SCAN+rVV10": 4.43, "PBEsol": 3.91, "HSE06": 5.57, "DD-PBE0": 6.14}}, "definitions": "An energy of solution is that of moving one atom from its own crystal (hcp Mg, relaxed in each semilocal method on a dense mesh), or from the vacuum, to the lowest site found in a cell. Any electrons go to or from the middle of that method's gap. A real contact sets another Fermi level, and each eV higher adds the charge × 1 eV, so a negative energy needn't mean that the metal dissolves. A charge is the whole cell's, and needn't be the guest's oxidation state. Its images are corrected by Kumagai and Oba's scheme. Charges from 0 to +2 were tried. A learned potential relaxed over 100 starts in a cell, in its voids and its bonds, and at each charge r²SCAN relaxed the lowest few and some others. In cell 1 r²SCAN also started from low sites found there for Ru, Co and Ti. In cell 2 r²SCAN also started from low sites found there for Pb, Bi and Co. In cell 3 r²SCAN also started from low sites found there for Ag, Pd and Ir. In cell 4 r²SCAN also started from low sites found there for Mn, In and Ti. The guest replaces no atom, so a slow reaction with the film could end lower. A charge has values only if r²SCAN leaves no loose electron, hole or spin in the film in at least half of the cells, though the film's own bonds may take up or give a pair of electrons. A level under 0 or over the gap lies in a band. Two of the film's atoms count as bonded up to 0.33 Å over their covalent radii's sum, unless both are Si, Ge, B or P and they share two or more N, O or C neighbours. A bond is listed as broken or made only if their distance also changes by over 0.5 Å, and a metal's contacts with metals, Si or Ge aren't listed.", "stablest_charge_at_mid-gap": {"r²SCAN": "+2", "r²SCAN+rVV10": "+2", "PBEsol": "+2", "HSE06": "+2", "DD-PBE0": "+2"}, "its_mean_energy_of_solution_eV": {"from_its_crystal": {"r²SCAN": -3.36, "r²SCAN+rVV10": -3.53, "PBEsol": -3.21}, "from_the_free_atom": {"r²SCAN": -5.07, "r²SCAN+rVV10": -5.34, "PBEsol": -4.92, "HSE06": -5.11, "DD-PBE0": -5.07}}, "methods_agree_on": {"the_sign_from_its_crystal": true, "the_sign_from_the_free_atom": true}, "by_charge": {"+2": {"mean_from_its_crystal_eV": {"r²SCAN": -3.36, "r²SCAN+rVV10": -3.53, "PBEsol": -3.21}, "mean_from_the_free_atom_eV": {"r²SCAN": -5.07, "r²SCAN+rVV10": -5.34, "PBEsol": -4.92, "HSE06": -5.11, "DD-PBE0": -5.07}, "r²SCAN_lowest_sites": {"cell 1": {"from_its_crystal_eV": -2.26, "charge_correction_in_that_eV": 0.37, "film's_bonds_changed": "none", "neighbours_Å": "O 1.87, O 1.94, O 1.97, O 1.99, O 2.11, O 2.15", "guest's_Bader_charge_e": 1.74, "cell's_moment_μB": 0, "atoms_within_3.6_Å_of_the_guest_xyz": "O -0.35 -1.63 -0.85; O 0.43 1.81 0.57; O -1.85 0.61 0.23; O 1.78 -0.69 0.56; O 1.06 0.51 -1.75; O -0.36 -1.06 1.84; Hf 0.65 2.45 -1.43; Hf 1.12 -2.68 0.28; Hf 1.50 -0.28 2.56; Hf -1.20 2.07 1.85; Hf -2.36 -0.93 1.67; Hf 0.46 -1.22 -2.79; Hf 3.12 0.04 -0.92; O 2.26 -1.75 -1.70; O 0.15 1.25 3.18; O 2.70 2.13 -0.63; O -1.22 2.43 -2.29"}, "cell 2": {"from_its_crystal_eV": -4.58, "charge_correction_in_that_eV": 0.25, "film's_bonds_changed": {"broken": {"Hf–O": 31}, "made": {"Hf–O": 36}}, "neighbours_Å": "O 1.95, O 1.95, O 2.09, O 2.11, O 2.13, O 2.28", "guest's_Bader_charge_e": 1.76, "cell's_moment_μB": 0, "atoms_within_3.6_Å_of_the_guest_xyz": "O -1.24 0.88 -1.23; O 1.19 -1.22 0.96; O -0.45 1.46 1.43; O 1.29 1.65 -0.31; O -1.46 -1.26 0.89; O 0.52 -1.45 -1.69; Hf -0.33 2.86 -1.16; Hf -0.11 -2.24 2.22; Hf -3.16 0.25 -0.60; Hf 1.15 2.67 1.63; Hf 1.58 -2.93 -0.53; O -3.03 1.02 1.33; O -0.38 -0.55 3.43; O -2.77 -1.70 -1.39; O 2.66 1.28 1.95; Hf -1.64 1.12 2.96; O 2.88 0.56 -2.03"}, "cell 3": {"charge_correction_in_that_eV": 0.4, "film's_bonds_changed": {"broken": {"Hf–O": 1}}, "neighbours_Å": "O 1.99, O 1.99, O 2.00, O 2.08, O 2.25", "guest's_Bader_charge_e": 1.75, "cell's_moment_μB": 0, "atoms_within_3.6_Å_of_the_guest_xyz": "O 0.74 -1.31 -1.30; O -0.82 1.01 -1.50; O 0.71 0.08 1.86; O 1.35 1.55 -0.32; O -1.99 -0.01 1.05; Hf 0.20 -0.08 -2.94; Hf -1.02 -0.52 2.93; Hf -0.05 2.97 -1.16; Hf 1.71 2.09 1.72; O -1.34 -2.25 1.86; O 3.09 -1.14 0.43; O -1.45 -2.93 -0.88; Hf -2.78 -1.92 0.30; O 2.36 0.03 -2.67; Hf 2.77 -1.80 -1.42"}, "cell 4": {"from_its_crystal_eV": -3.87, "charge_correction_in_that_eV": 0.12, "film's_bonds_changed": {"broken": {"Hf–O": 17}, "made": {"Hf–O": 23}}, "neighbours_Å": "O 1.93, O 1.96, O 2.05, O 2.07, O 2.10", "guest's_Bader_charge_e": 1.76, "cell's_moment_μB": 0, "atoms_within_3.6_Å_of_the_guest_xyz": "O 0.62 -1.69 0.68; O -0.33 1.59 -1.09; O -1.81 0.61 0.74; O 1.65 0.05 -1.25; O 0.75 1.32 1.45; Hf -1.13 2.58 0.77; O -2.08 0.02 -2.15; Hf 2.36 -1.84 -0.41; Hf 1.50 2.10 -1.60; Hf -3.15 -0.37 -0.34; O -1.96 -2.23 1.54; Hf 1.91 0.21 2.81; O 3.07 -0.71 1.33; O 1.45 -2.26 -2.27; Hf -0.03 -2.89 2.12"}}}}, "charges_with_no_value": {"0": "In r²SCAN an electron lies in the film, away from the guest, in most or all of the cells.", "+1": "In r²SCAN an electron lies in the film, away from the guest, in most or all of the cells."}, "doubts": ["Some of these results are doubtful; see the notes after them."], "notes_on_the_results": {"doubts": ["At charge +2 in cell 2, the film ends 0.64 eV lower in r²SCAN once the guest is taken out again, and that gain isn't counted.", "At charge +2 in cell 4, the film ends 0.17 eV lower in r²SCAN once the guest is taken out again, and that gain isn't counted."]}, "run_times": ["the guest's starting places, by geometry alone, 4 runs: 6 to 12 s each on 4 vCPUs (AMD EPYC 9755, Intel Xeon).", "relaxations with a learned potential, and not DFT, 24 runs (109 atoms): 4 to 19 s each on one shared H100.", "relaxations at each charge, in r²SCAN at the searches' cutoff, in our DFT code, 4 runs (109 atoms): 44 to 57 s each on one H100.", "relaxations at each charge, in r²SCAN at the searches' cutoff, in our DFT code, 6 runs (109 atoms): 1 to 454 s each on 4 vCPUs (AMD EPYC, AMD EPYC 9755).", "single points in r²SCAN, then r²SCAN+rVV10, then PBEsol, with the search for lower states, in our DFT code, 8 runs (108 to 109 atoms): 116 to 229 s each on 8 vCPUs (AMD EPYC, AMD EPYC 9755, Intel Xeon 6975P-C).", "single points in HSE06, then DD-PBE0, with the search for lower states, in our DFT code, 4 runs (108 atoms): 16 to 25 s each on one H200.", "relaxations of the film with the guest taken out, in r²SCAN at the searches' cutoff, in our DFT code, 7 runs (108 atoms): 82 to 379 s each on 4 vCPUs (AMD EPYC, AMD EPYC 9755).", "single points in HSE06, then DD-PBE0, with the search for lower states, in our DFT code, 4 runs (109 atoms): 17 to 20 s each on one H100.", "single points in r²SCAN, with the search for lower states, in our DFT code, 5 runs (108 atoms): 86 to 292 s each on 8 vCPUs (AMD EPYC 9755, Intel Xeon).", "the free atom in r²SCAN, in our DFT code (1 atoms): 39 s on 8 vCPUs (AMD EPYC).", "the free atom in r²SCAN+rVV10, in our DFT code (1 atoms): 51 s on 8 vCPUs (AMD EPYC).", "the free atom in PBEsol, in our DFT code (1 atoms): 7 s on 8 vCPUs (AMD EPYC).", "the free atom in HSE06, in our DFT code (1 atoms): 27 s on 8 vCPUs (AMD EPYC).", "the free atom in DD-PBE0, in our DFT code (1 atoms): 65 s on 8 vCPUs (AMD EPYC).", "the guest's own crystal, relaxed in r²SCAN, in our DFT code (2 atoms): 18 s on 8 vCPUs (AMD EPYC).", "the guest's own crystal, relaxed in r²SCAN+rVV10, in our DFT code (2 atoms): 13 s on 8 vCPUs (AMD EPYC).", "the guest's own crystal, relaxed in PBEsol, in our DFT code (2 atoms): 9 s on 8 vCPUs (AMD EPYC)."]}